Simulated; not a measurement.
{"formula": "BaZrGe2O7", "space_group": "C2", "property": "refractive index and optical absorption", "method": {"name": "r²SCAN by independent particles, moved to HSE06's gap, without excitons, local fields, phonons or spin–orbit coupling", "program": "dft", "known_error": "In our tests on 54 crystals with direct gaps over 1.2 eV, it missed the refractive index measured below the gap by 3% on average, while Abbe numbers were about a quarter too high, and absorption near the edge was often only half the measured."}, "notes": ["The remaining notes are on the crystal's structure and ground state.", "The gap in r²SCAN is typically 20 to 30% too narrow, by our tests."], "structure": {"cell": {"a": 7.39, "b": 8.972, "c": 4.878, "beta": 98.95}, "sites": [["Ba", "2a", 0, 0, 0], ["Zr", "2a", 0, 0.587, 0], ["Ge", "4c", 0.2139, 0.2656, 0.433], ["O", "2b", 0, 0.1872, 0.5], ["O", "4c", 0.1349, 0.7664, 0.2594], ["O", "4c", 0.1669, 0.4296, 0.2391], ["O", "4c", 0.2057, 0.628, 0.7733]], "relaxed_in": "r²SCAN", "starting_structure": "a calculated one from the Alexandria database"}, "values": {"refractive_index_at_long_wavelengths": 1.82, "electronic_permittivity": 3.33, "refractive_index_at_589_nm": 1.85, "refractive_index_at_589_nm_by_polarisation": {"at 15° from c": 1.83, "along b": 1.85, "at 24° from a": 1.87}, "birefringence_at_long_wavelengths": 0.043, "birefringence_at_589_nm": 0.044, "abbe_number": 45, "onset_of_direct_absorption_at_1_per_μm_eV": 5.88, "onset_above_band_gap_eV": 0.25, "onset_of_direct_absorption_at_10_per_μm_eV": 6.43, "direct_absorption_at_589_nm_per_μm": 0, "efficiency_of_an_ideal_solar_cell_0.5_μm_thick_by_direct_absorption_percent": 0.0}, "ground_state": {"method": "r²SCAN", "program": "dft", "energy_above_hull_meV_per_atom": 49, "magnetic_order": "none"}, "notes_on_the_results": {"notes": ["Every transition is moved up by 1.14 eV, which makes the least direct gap 5.69 eV, as in HSE06. The band gap in HSE06 is 5.63 eV, and without phonons nothing is absorbed between the two.", "The transition across r²SCAN's least direct gap, at Γ, is weak: its Kane energy 2|p|²/m is 0.80 eV, as a mean over polarisations. The first transition at that point whose mean Kane energy is 1 eV or more lies 0.65 eV higher.", "Some polarisation reaches 1 per μm at 5.72 eV, and at 6.23 eV all of them do, a spread of 0.51 eV. The first polarisation lies at 33° from c and the last along b, 90° apart.", "Up to 13 eV, the mean ε₂, smoothed, has peaks of 4.6 at 7.5 eV and 3.6 at 11.1 eV.", "The onsets share the error of HSE06's gap. In our tests on crystals other than halides to which it gave 4 to 6 eV, HSE06 missed 14 measured band gaps by 0.4 eV on average, nearly always too narrow, and 28 edges of absorption by as much, either way."]}, "run_times": {"this_property": ["HSE06 single point with band energies (11 atoms, 36 k-points, bands at 5 k-points): 22 s on 16 vCPUs (AMD EPYC).", "r²SCAN single point with independent-particle optics, 2 runs (11 atoms, 120 k-points): 25 s (1 k-point for the optics, 32 empty bands) and 3.9 min (45 empty bands) on 4 vCPUs (AMD EPYC).", "Together these used 23 vCPU-minutes."]}}